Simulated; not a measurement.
{"material": "amorphous SiO₂/largely crystalline HfO₂ with an oxide layer of 75% V and 25% Ca", "family": "dipole layers between amorphous silica and largely crystalline hafnia", "design": {"dopant": "Ca", "codopant": "V", "share": 75}, "added_cations_1e14_per_cm2": {"Ca": 1.81, "V": 5.44}, "method": "Learned potentials made this structure. NEP89 quenched the two films, and PET-MAD relaxed them, and then, with every mass set to 25 u, melted the middle of the stack at 5000 K, held it at 3200 K for 4.5 ps, cooled it to 1400 K in 9 ps and then to 100 K, and relaxed it. r²SCAN at 500 eV (PAW, Γ point, dipole correction) then relaxed it for up to 12 steps, towards 0.12 eV/Å. Atoms tagged 0 stayed where the potentials put them, and those tagged 2 moved as one body. The undoped stacks' and crystalline oxides' values were calculated beforehand in the DFT code, with the same PAW files. A threshold shift is the vacuum step of a blank, which is the same stack with a layer of HfO₂, less this stack's.", "check_against_measurements": "This method missed its check: for six elements, differences between mean shifts were 0.32 V off, where 0.25 was allowed and predicting no change gives 0.44. That supports a large change's direction, and not its size. The other quantities are unchecked. No measured shift was compared for Ca. No measured shift was compared for V.", "limits": "There is no silicon channel, gate metal or fixed charge, and the layer was put at the interface by hand. The potentials have no explicit long-range electrostatics. PET-MAD's energies favour large dipoles more than r²SCAN's do, so it probably exaggerates differences between layers. The slab's free faces can set its gap. The melt's height is fixed by an assumed volume for each oxide, which the added thickness mostly repeats.", "note": "This is one small glass. Its step scatters from glass to glass by 0.6 to 1.2 V, depending on the layer, so only the mean of many is a prediction. A state's shares are as the DFT code divides it among the atoms, and another division would give other shares.", "zero_of_the_shifts": "The blank only adds HfO₂ to HfO₂, which should shift nothing, yet its vacuum step lies 0.26 ± 0.05 V from that of the stack with no layer, for an unknown cause. So the zero of these shifts is unsure by about that much, and those from the blank were mostly more negative than the measured ones.", "threshold_shift_of_all_cells_V": {"mean": -0.392, "standard_error": 0.072, "cells": 125, "mean_from_the_stack_with_no_layer": -0.116}, "r2SCAN": {"vacuum_step_hafnia_less_silica_eV": -2.12, "slab_gap_eV": 0.866, "highest_filled_state_shares": {"O": 0.94, "Si": 0.04, "Hf": 0.0, "V": 0.0, "Ca": 0.01}, "lowest_empty_state_shares": {"O": 0.23, "Si": 0.01, "Hf": 0.01, "V": 0.75, "Ca": 0.0}, "threshold_shift_V": 0.48, "largest_force_left_eV_per_angstrom": 0.117, "dopants": {"Ca": {"effective_coordination_number": 3.78, "oxygen_bond_angstrom": 2.259, "share_of_its_oxygens_on_Si": 0.62, "share_of_its_oxygens_on_Hf": 0.12}, "V": {"effective_coordination_number": 3.78, "oxygen_bond_angstrom": 1.702, "share_of_its_oxygens_on_Si": 0.18, "share_of_its_oxygens_on_Hf": 0.59}}, "Si_O_Si_bridges": 44, "oxygens_on_one_Si": 8, "O_O_bonds": 0}, "HSE06_on_that_structure": {"vacuum_step_hafnia_less_silica_eV": -2.185, "slab_gap_eV": 2.066}, "structure_from_the_learned_potentials": {"cell_angstrom": [10.5, 10.5, 30.0], "elements": "O O Si O Si O Si O O O O Si O Si O O Si O O O O O O Si O O O O Si O O O Si Si Si O O Si O O Si O Si O O Si Si O O Si O Si Si O Si Si O O O O O O O O O O O Si O O Si Si O O Hf Hf O O O Hf Hf O O O O Hf Hf O Hf O Hf Hf O O O O O O O Hf Hf O O O O O O O O O Hf Hf O O O Hf Hf O O Hf O Hf O O O O Hf O Hf Hf O Hf Hf O O O O O Hf O Hf O O O O O O V O O O O O O V V O V Ca Ca O V V O O O O O O", "tags": "0000110011101101010100000011000010000101101100111010111101000110010010101112212211121221222121112122111121111221121212222122211122211222121212211111111111111111111111111", "positions_angstrom": [[2.664, 7.051, 7.617], [5.564, 3.476, 8.088], [6.219, 0.589, 7.118], [2.446, 10.055, 9.028], [4.385, 4.227, 11.965], [7.636, 2.143, 10.734], [6.163, 3.412, 6.588], [1.375, 8.033, 5.584], [4.813, 9.002, 14.387], [6.714, 6.646, 10.2], [9.84, 8.371, 11.792], [8.824, 4.387, 7.406], [4.908, 5.826, 11.956], [5.284, 10.084, 11.67], [7.292, 1.156, 8.23], [0.677, 5.838, 11.452], [5.41, 6.345, 6.094], [4.09, 7.182, 9.911], [6.736, 7.254, 5.785], [0.177, 10.3, 10.204], [0.376, 8.959, 7.835], [8.032, 5.595, 8.086], [9.531, 3.603, 8.646], [0.558, 3.048, 8.668], [3.46, 4.846, 8.666], [6.916, 9.828, 6.384], [2.426, 6.917, 20.652], [5.704, 0.357, 10.346], [0.179, 8.973, 6.237], [4.008, 6.889, 5.4], [3.392, 2.081, 8.688], [5.607, 4.732, 5.77], [1.194, 4.274, 11.538], [7.649, 8.38, 6.576], [3.836, 6.4, 8.544], [9.908, 4.815, 6.265], [5.872, 1.86, 6.121], [9.451, 9.98, 11.22], [5.21, 6.528, 7.693], [1.221, 7.924, 10.044], [10.29, 3.606, 14.172], [7.77, 8.082, 8.186], [5.328, 7.019, 10.956], [9.322, 6.757, 9.886], [9.162, 8.438, 5.938], [3.307, 0.58, 8.066], [7.91, 6.792, 9.132], [0.116, 2.152, 14.766], [0.115, 3.637, 12.604], [0.934, 4.253, 6.16], [2.714, 4.281, 12.088], [4.21, 3.451, 8.952], [7.244, 0.895, 9.875], [8.659, 3.852, 14.585], [1.048, 9.328, 9.252], [4.532, 0.066, 13.849], [0.987, 2.714, 5.538], [4.632, 3.538, 10.502], [1.383, 4.032, 7.689], [1.86, 5.415, 5.526], [4.829, 0.07, 7.814], [1.089, 3.345, 10.187], [9.323, 0.284, 12.575], [2.594, 0.757, 6.611], [7.766, 3.491, 6.606], [7.588, 5.417, 17.029], [0.278, 0.039, 5.73], [2.464, 6.873, 5.997], [3.792, 10.346, 12.384], [0.528, 1.597, 7.92], [0.028, 7.183, 10.838], [1.073, 1.298, 6.39], [3.132, 6.461, 14.72], [3.036, 3.662, 14.928], [8.862, 5.096, 20.46], [2.475, 8.582, 24.179], [1.005, 8.585, 22.786], [3.986, 0.006, 17.968], [8.975, 8.593, 22.578], [2.477, 1.58, 24.179], [8.983, 8.567, 20.46], [10.103, 10.257, 21.03], [9.417, 10.333, 16.145], [1.329, 10.334, 24.6], [0.584, 7.556, 14.715], [2.476, 5.078, 24.177], [10.393, 3.332, 23.064], [2.656, 8.228, 18.608], [7.73, 5.084, 24.163], [3.774, 6.831, 24.549], [5.139, 6.833, 23.073], [3.761, 1.448, 20.499], [3.773, 10.332, 24.554], [7.765, 6.866, 19.896], [2.514, 10.156, 20.476], [5.234, 7.163, 16.473], [8.976, 1.583, 22.581], [9.764, 3.46, 17.056], [1.008, 5.081, 22.78], [5.137, 10.332, 23.076], [3.755, 5.254, 20.454], [5.322, 8.362, 18.968], [4.983, 10.242, 20.865], [4.934, 6.832, 21.013], [3.722, 8.586, 22.593], [7.721, 9.909, 19.803], [10.181, 6.803, 20.936], [4.512, 3.386, 20.815], [5.456, 1.656, 19.256], [6.251, 8.584, 22.78], [5.14, 3.332, 23.073], [0.652, 3.454, 19.02], [10.264, 3.574, 20.804], [6.253, 1.581, 22.787], [10.123, 5.294, 18.879], [10.394, 6.833, 23.062], [3.787, 8.478, 20.471], [9.026, 6.836, 24.531], [6.583, 10.331, 24.598], [7.728, 8.584, 24.165], [8.979, 5.085, 22.578], [6.495, 6.819, 18.315], [1.329, 3.333, 24.6], [9.024, 10.336, 24.542], [3.725, 1.58, 22.593], [2.161, 4.82, 19.266], [0.085, 1.455, 16.62], [0.034, 8.633, 19.123], [7.731, 1.582, 24.169], [10.391, 10.336, 23.066], [3.773, 3.328, 24.549], [6.08, 10.25, 18.894], [0.784, 0.151, 19.576], [6.253, 5.084, 22.779], [6.584, 3.336, 24.594], [1.332, 6.83, 24.594], [5.127, 5.306, 18.832], [9.024, 3.334, 24.534], [1.014, 6.776, 19.194], [3.725, 5.079, 22.593], [5.932, 3.433, 18.513], [1.007, 1.584, 22.784], [6.585, 6.835, 24.593], [4.51, 3.141, 17.038], [10.2, 1.589, 18.625], [1.298, 10.369, 17.455], [5.248, 3.434, 13.025], [8.275, 4.0, 16.383], [0.561, 4.854, 14.898], [3.903, 0.997, 14.984], [2.908, 8.706, 15.962], [8.123, 10.041, 10.286], [6.639, 0.064, 16.957], [1.305, 6.482, 17.046], [2.773, 9.499, 17.48], [7.866, 9.494, 16.394], [1.846, 2.421, 16.973], [4.186, 7.692, 15.31], [7.186, 2.395, 12.793], [9.672, 9.212, 14.006], [5.534, 8.483, 11.638], [3.345, 2.525, 15.965], [1.39, 6.314, 15.379], [7.602, 8.862, 14.917], [7.796, 8.208, 17.536], [7.172, 2.854, 16.886], [5.994, 0.322, 13.062], [1.981, 2.01, 19.784], [7.479, 3.994, 19.612]]}, "structure_after_r2SCAN": {"cell_angstrom": [10.5, 10.5, 30.0], "elements": "O O Si O Si O Si O O O O Si O Si O O Si O O O O O O Si O O O O Si O O O Si Si Si O O Si O O Si O Si O O Si Si O O Si O Si Si O Si Si O O O O O O O O O O O Si O O Si Si O O Hf Hf O O O Hf Hf O O O O Hf Hf O Hf O Hf Hf O O O O O O O Hf Hf O O O O O O O O O Hf Hf O O O Hf Hf O O Hf O Hf O O O O Hf O Hf Hf O Hf Hf O O O O O Hf O Hf O O O O O O V O O O O O O V V O V Ca Ca O V V O O O O O O", "tags": "0000110011101101010100000011000010000101101100111010111101000110010010101112212211121221222121112122111121111221121212222122211122211222121212211111111111111111111111111", "positions_angstrom": [[2.664, 7.051, 7.617], [5.564, 3.476, 8.088], [6.219, 0.589, 7.118], [2.446, 10.055, 9.028], [4.441, 4.184, 11.965], [7.708, 2.086, 10.73], [6.163, 3.412, 6.588], [1.375, 8.033, 5.584], [5.076, 8.689, 14.404], [6.761, 6.567, 10.192], [9.89, 8.271, 11.78], [8.824, 4.387, 7.406], [4.96, 5.783, 11.971], [5.397, 9.986, 11.683], [7.292, 1.156, 8.23], [0.668, 5.738, 11.464], [5.41, 6.345, 6.094], [4.121, 7.147, 9.93], [6.736, 7.254, 5.785], [0.207, 10.226, 10.244], [0.376, 8.959, 7.835], [8.032, 5.595, 8.086], [9.531, 3.603, 8.646], [0.558, 3.048, 8.668], [3.46, 4.846, 8.666], [6.916, 9.828, 6.384], [2.743, 6.468, 20.722], [5.749, 0.33, 10.384], [0.179, 8.973, 6.237], [4.008, 6.889, 5.4], [3.392, 2.081, 8.688], [5.607, 4.732, 5.77], [1.252, 4.194, 11.555], [7.649, 8.38, 6.576], [3.836, 6.4, 8.544], [9.908, 4.815, 6.265], [5.872, 1.86, 6.121], [9.475, 9.894, 11.244], [5.21, 6.528, 7.693], [1.266, 7.862, 10.027], [10.559, 3.283, 14.247], [7.77, 8.082, 8.186], [5.383, 6.952, 10.941], [9.367, 6.735, 9.845], [9.162, 8.438, 5.938], [3.307, 0.58, 8.066], [7.939, 6.787, 9.119], [0.448, 1.832, 14.837], [0.28, 3.457, 12.67], [0.934, 4.253, 6.16], [2.771, 4.25, 12.107], [4.21, 3.451, 8.952], [7.288, 0.852, 9.868], [8.932, 3.481, 14.693], [1.068, 9.285, 9.249], [4.754, -0.24, 13.917], [0.987, 2.714, 5.538], [4.651, 3.519, 10.495], [1.383, 4.032, 7.689], [1.86, 5.415, 5.526], [4.829, 0.07, 7.814], [1.109, 3.306, 10.19], [9.361, 0.128, 12.642], [2.594, 0.757, 6.611], [7.766, 3.491, 6.606], [7.86, 4.947, 17.144], [0.278, 0.039, 5.73], [2.464, 6.873, 5.997], [3.935, 10.15, 12.487], [0.528, 1.597, 7.92], [0.076, 7.099, 10.809], [1.073, 1.298, 6.39], [3.368, 6.133, 14.803], [3.309, 3.294, 15.017], [9.18, 4.648, 20.548], [2.769, 8.121, 24.272], [1.299, 8.124, 22.878], [4.273, -0.407, 18.139], [9.27, 8.132, 22.671], [2.771, 1.119, 24.271], [9.312, 8.113, 20.548], [10.415, 9.802, 21.112], [9.719, 9.948, 16.204], [1.623, 9.872, 24.692], [0.792, 7.244, 14.812], [2.77, 4.617, 24.269], [10.687, 2.87, 23.156], [2.982, 7.791, 18.676], [8.024, 4.622, 24.256], [4.068, 6.37, 24.641], [5.433, 6.371, 23.166], [4.076, 0.999, 20.588], [4.067, 9.87, 24.646], [8.08, 6.413, 19.969], [2.818, 9.704, 20.574], [5.538, 6.818, 16.492], [9.27, 1.121, 22.674], [10.08, 3.035, 17.13], [1.302, 4.62, 22.873], [5.431, 9.871, 23.168], [4.079, 4.802, 20.533], [5.644, 7.93, 19.045], [5.297, 9.792, 20.958], [5.242, 6.385, 21.1], [4.016, 8.125, 22.685], [8.056, 9.427, 19.832], [10.494, 6.35, 21.023], [4.806, 2.932, 20.925], [5.792, 1.236, 19.35], [6.545, 8.122, 22.872], [5.434, 2.87, 23.165], [0.977, 3.009, 19.129], [10.581, 3.124, 20.902], [6.548, 1.119, 22.879], [10.437, 4.838, 18.966], [10.689, 6.372, 23.154], [4.1, 8.032, 20.556], [9.32, 6.374, 24.624], [6.877, 9.869, 24.69], [8.022, 8.123, 24.257], [9.273, 4.623, 22.67], [6.81, 6.396, 18.405], [1.623, 2.871, 24.692], [9.319, 9.874, 24.634], [4.019, 1.118, 22.685], [2.486, 4.378, 19.337], [0.401, 1.058, 16.679], [0.35, 8.182, 19.214], [8.025, 1.12, 24.261], [10.685, 9.874, 23.158], [4.068, 2.867, 24.641], [6.395, 9.826, 18.991], [1.1, -0.288, 19.664], [6.548, 4.622, 22.871], [6.878, 2.875, 24.686], [1.626, 6.369, 24.687], [5.463, 4.864, 18.927], [9.318, 2.873, 24.627], [1.327, 6.328, 19.272], [4.019, 4.617, 22.685], [6.278, 2.995, 18.576], [1.301, 1.122, 22.876], [6.879, 6.373, 24.685], [4.851, 2.768, 17.098], [10.528, 1.159, 18.684], [1.597, 9.928, 17.542], [5.32, 3.372, 12.997], [8.579, 3.559, 16.482], [0.828, 4.523, 14.998], [4.16, 0.626, 15.123], [3.26, 8.361, 16.033], [8.154, 9.994, 10.302], [6.943, -0.432, 17.053], [1.58, 6.133, 17.125], [3.088, 9.083, 17.576], [8.199, 9.042, 16.466], [2.171, 1.987, 17.073], [4.501, 7.335, 15.319], [7.247, 2.302, 12.782], [9.931, 8.991, 13.973], [5.666, 8.402, 11.609], [3.644, 2.169, 16.059], [1.632, 6.004, 15.449], [7.906, 8.496, 14.962], [8.161, 7.696, 17.539], [7.513, 2.366, 16.978], [6.154, 0.144, 13.094], [2.292, 1.56, 19.894], [7.819, 3.535, 19.688]]}, "run_times": ["melt and quench of 2 cells with the learned potential PET-MAD, 64 runs (169 atoms): 3,159 to 12,857 s each on 4 vCPUs (AMD EPYC, Intel Xeon).", "r²SCAN relaxation, 128 runs (169 atoms): 112 to 1,063 s each on 16 vCPUs (AMD EPYC, Intel Xeon).", "HSE06 single point, 4 runs (169 atoms): 953 to 1,256 s each on 16 vCPUs (AMD EPYC, Intel Xeon)."]}